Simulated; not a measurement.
{"formula": "LaAgAu", "space_group": "Immm", "property": "optical response and colour of a metal", "method": {"name": "r²SCAN", "program": "dft", "known_error": "In our tests on 21 metals, its reflectance near 633 nm missed the measured one by 4 percentage points in the median, but by 19 to 28 in copper, TiN and AuAl₂, and in an earlier test by 38 in VN."}, "notes": ["The spectrum is that of independent particles, without local fields or spin–orbit coupling. The free electrons' damping isn't calculated, but taken as 0.1 eV. The transitions between bands are smeared by 0.1 eV, and their lifetimes, which would smooth peaks and dips, are left out.", "A reflectance is a flat surface's at normal incidence, and the colour is that of its mirror reflection in daylight. They and ε are means over polarisations. The film is free-standing and has that mean ε, and the sunlight is AM1.5G. The sphere is far smaller than the wavelength, and a value for a range is a mean over photon energy.", "r²SCAN puts the filled d bands of Ag and Au too high, so any transitions from them begin too low, in a true metal by some tenths of an eV. r²SCAN misplaces the f levels of La, so the transitions from or to them are unreliable.", "The lowest plasmon is taken as the first energy at which ε₁ rises through zero with an ε₂ under 2, or under 5 if that zero is sharp. The strongest peak of energy loss can lie far higher. Over 8 eV ε₁ often grazes zero, so the plasmon can be many eV wide, and another zero could have counted. Its energy hasn't been tested against measurement."], "caution": "The crystal's structure or ground state is in some doubt; see the notes after the results.", "values": {"unscreened_plasma_energy_of_free_electrons_eV": 4.57, "least_unscreened_plasma_energy_over_polarisations_eV": 3.73, "polarisation_of_plasmon_and_onset": "along a", "lowest_plasmon_eV": 10.53, "interband_onset_eV": null, "reflectance_percent": {"450 nm": 50, "550 nm": 55, "633 nm": 65, "650 nm": 68}, "permittivity_at_633_nm": {"ε1": -7.8, "ε2": 7.7}, "interband_ε2": {"0.5 eV": 50, "0.75 eV": 44, "1 eV": 39, "1.25 eV": 34, "1.5 eV": 21, "2 eV": 7.5, "3 eV": 4.4, "5 eV": 6.3}, "plasmonic_quality_−ε1/ε2_at_633_nm": 1.0, "colour_CIELAB": {"L*": 80, "a*": 0, "b*": 7, "C*": 7}, "sunlight_absorbed_by_an_opaque_piece_percent": 35, "daylight_through_a_10_nm_film_percent": 42, "width_of_hyperbolic_range_eV": 0.0, "absorption_of_a_small_sphere_in_water_um2_per_um3": {"400 to 700 nm": 36, "700 to 1350 nm": 4.0}, "mean_interband_ε2_from_800_to_2500_nm": 37}, "structure": {"cell": {"a": 4.772, "b": 7.472, "c": 8.231}, "sites": [["La", "4g", 0, 0.2475, 0], ["Ag", "4i", 0, 0, 0.3356], ["Au", "4j", 0.5, 0, 0.1701]], "relaxed_in": "r²SCAN", "starting_structure": "a calculated one from the Alexandria database"}, "ground_state": {"method": "r²SCAN", "program": "dft", "energy_above_hull_meV_per_atom": 25, "magnetic_order": "none"}, "notes_on_the_results": {"notes": ["The free electrons' plasma energy is 4.57 eV (5.0 along a, 3.7 along b and 4.8 along c). The plasmon is given for light polarised along a, where the crystal conducts best. That polarisation's ε₁ first rises through zero at 3.11 eV, but with an ε₂ of 3.7 that is too damped to count as a plasmon. With such a loss a zero counts only if its width is under a fifth of its energy, and this one's width is 0.91 eV. The lowest zero that is sharp, or has little loss, is the plasmon at 10.53 eV.", "Up to 8 eV, the mean ε₂ of the transitions between bands has a local peak of 7.7 at 5.8 eV. For light polarised along a, the ε₂ of the transitions between bands is already over 1 at 0.3 eV, the lowest energy that is looked at, so no onset is given. A clear window, in which it stays under 1 just above the plasmon, is looked for only where the plasmon lies under 5 eV.", "At 633 nm, by axis, ε is −9.0 + 7.5i along a, −4.4 + 8.0i along b and −9.9 + 7.6i along c. Depending on the polarisation, it reflects 69% along a, 54% along b and 71% along c, a contrast of 17 points.", "Between 0.5 and 5 eV, a small sphere of it in water absorbs with its most prominent peak at 2.80 eV, where its cross-section for each volume is 64 μm² per μm³ and ε is −3.0 + 4.0i for the polarisation that absorbs most. The sphere's plasmon needs ε₁ near −3.5 and a small ε₂.", "From 4.56 eV to 5.78 eV, ε₁ is negative for one polarisation and positive for another, and that is the widest of several such stretches. But to count as hyperbolic it has to be larger in size than ε₂ in both, and no such range is 0.05 eV wide. Within that stretch it comes nearest at 5.60 eV, where ε is 1.3 + 7.8i along a, −1.3 + 5.9i along b and 1.8 + 8.1i along c.", "The remaining notes are on the crystal's structure and ground state.", "The crystal lies 25 meV per atom above another structure of this formula, one from our own calculations in space group P-62m."]}, "run_times": {"this_property": ["r²SCAN single point with independent-particle optics (6 atoms, 500 k-points, 250-point k-mesh for the optics, 117 bands, k·p interpolation between the k-points): 83 s on 4 vCPUs (AMD EPYC)."]}}